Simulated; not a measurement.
{"formula": "Bi2InS4Cl", "space_group": "C2/m", "property": "refractive index and optical absorption", "method": {"name": "r²SCAN+rVV10 by independent particles, moved to HSE06's gap, without excitons, local fields, phonons or spin–orbit coupling", "program": "dft", "known_error": "In our tests on 54 crystals with direct gaps over 1.2 eV, it missed the refractive index measured below the gap by 3% on average, while Abbe numbers were about a quarter too high, and absorption near the edge was often only half the measured."}, "notes": ["Local fields would lower the index and the absorption most for light polarised perpendicular to its layers. In our tests on four layered semiconductors, that index less the one within the layers was 0.2 to 0.6 too high, so a large birefringence may be half the real one, and a small one many times too small or of the wrong sign. If p, d or f levels of Bi form a band edge, spin–orbit coupling mixes them, which can brighten a weak or forbidden transition, though not one that parity forbids, and can shrink the spread between polarisations.", "The onsets share the error of HSE06's gap. In our tests on 56 compounds of Tl, Pb or Bi, HSE06 without spin–orbit coupling missed the measured gap by 0.5 eV on average, and was usually too wide.", "Coordinates of k are in the reciprocal axes of the conventional cell.", "The remaining notes are on the crystal's structure and ground state.", "Without spin–orbit coupling, the gap in r²SCAN+rVV10 of a compound of Pb, Bi or Po can be far wider than the real one, as it is in PbTe and Bi₂Te₃.", "With spin–orbit coupling a gap in r²SCAN+rVV10 is usually too narrow, so it needn't be nearer the real one than the gap without."], "caution": "Some of these results are doubtful; see the notes after them.", "structure": {"cell": {"a": 12.382, "b": 3.908, "c": 8.47, "beta": 115.01}, "sites": [["Bi", "4i", 0.2035, 0, 0.7234], ["In", "2a", 0, 0, 0], ["S", "4i", 0.1623, 0, 0.3179], ["S", "4i", 0.3749, 0, 0.0549], ["Cl", "2d", 0, 0.5, 0.5]], "relaxed_in": "r²SCAN+rVV10", "starting_structure": "a calculated one from the Materials Project"}, "values": {"refractive_index_at_long_wavelengths": 3.0, "electronic_permittivity": 9.01, "refractive_index_at_589_nm": 3.33, "refractive_index_at_589_nm_by_polarisation": {"nearly perpendicular to the bc plane": 3.23, "at 6° from c": 3.36, "along b": 3.4}, "birefringence_at_long_wavelengths": 0.139, "birefringence_at_589_nm": 0.176, "abbe_number": null, "onset_of_direct_absorption_at_1_per_μm_eV": 2.59, "onset_above_band_gap_eV": 0.25, "onset_of_direct_absorption_at_10_per_μm_eV": 3.16, "direct_absorption_at_589_nm_per_μm": 0, "efficiency_of_an_ideal_solar_cell_0.5_μm_thick_by_direct_absorption_percent": 10.1}, "ground_state": {"method": "r²SCAN+rVV10", "program": "dft", "energy_above_hull_meV_per_atom": 0, "magnetic_order": "none"}, "notes_on_the_results": {"notes": ["Every transition is moved up by 0.42 eV, which makes the least direct gap 2.41 eV, as in HSE06. The band gap in HSE06 is 2.34 eV, and without phonons nothing is absorbed between the two.", "The transition across r²SCAN+rVV10's least direct gap, at a point near k = (0.34, 0, −0.38), is weak: its Kane energy 2|p|²/m is 0.53 eV, as a mean over polarisations. The first transition at that point whose mean Kane energy is 1 eV or more lies 0.17 eV higher.", "Some polarisation reaches 1 per μm at 2.46 eV, and at 2.91 eV all of them do, a spread of 0.44 eV. The first polarisation lies at 23° from a and the last along b, 90° apart.", "Up to 9 eV, the mean ε₂, smoothed, has peaks of 21 at 4.4 eV and 4.6 at 7.8 eV.", "The mean index rises by 0.3429 from 656 to 486 nm, for an Abbe number of 6.8, which doesn't count, since the crystal absorbs at or near those wavelengths.", "Sunlight (AM1.5G) offers 8.4 mA/cm² above the band gap of 2.34 eV, of which a film 500 nm thick on a mirror, with no reflection at its front, absorbs 5.4 by direct transitions. With only the radiative loss of a perfect absorber with that gap, a film's efficiency would be 10.1%.", "Spin–orbit coupling, which is left out, narrows the least direct gap by 0.25 eV, and may move the onsets by as much."]}, "run_times": {"this_property": ["HSE06 single point with band energies (8 atoms, 54 k-points, bands at 9 k-points): 16 s on 16 vCPUs (AMD EPYC).", "r²SCAN+rVV10 single point with independent-particle optics, 2 runs (8 atoms, 108 k-points): 19 s (1 k-point for the optics, 15 empty bands) and 3.2 min (35 empty bands) on 4 vCPUs (AMD EPYC).", "Together these used 18 vCPU-minutes."]}}